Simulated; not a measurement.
{"formula": "SnO", "space_group": "Pmn2_1", "property": "surface energy and band edges", "of": {"face": "(1 3 0)", "termination": "SnO, with SnO at 0.22 Å beneath it as cut"}, "method": {"name": "r²SCAN+rVV10 on a slab, with HSE06 for the band edges that are marked so", "program": "dft", "known_error": "In our tests on ten faces, ionisation energies were on average 0.4 eV off in HSE06 and 0.8 in r²SCAN, and up to 1.1 and 1.7 too low (MgO), and seven faces' affinities 0.3 and 0.4 eV off on average, and up to 0.9 and 1.2; the surface energy is untested."}, "notes": ["Layers, chains or molecules can stay where the learned potential left them, with forces under the limit, so the outer atoms' moves are unsure.", "The cut breaks 8.7 Sn–O (2.12 to 2.13 Å) bonds per nm², for the two new faces together.", "The slab is bare and stoichiometric. A learned potential (PET-OMat) chose its cut and starting positions, from which r²SCAN+rVV10 relaxed it, with its middle held. A reconstruction may have been missed.", "The values leave out spin–orbit coupling.", "The remaining notes are on the crystal's structure and ground state.", "A real form can lie above another if it is made at high pressure or temperature. DFT can also misrank two forms, as r²SCAN puts rutile above anatase, and hcp Co above bcc.", "The gap in r²SCAN+rVV10 is typically 20 to 30% too narrow, by our tests."], "caution": "Some of these results are doubtful; see the notes after them.", "structure": {"cell": {"a": 3.303, "b": 5.757, "c": 4.001}, "sites": [["Sn", "2a", 0, 0.2295, 0], ["O", "2a", 0, 0.8936, 0.2156]], "relaxed_in": "r²SCAN+rVV10", "starting_structure": "a calculated one from the Materials Project", "slab": {"atoms": 48, "thickness_A": 19.9, "surface_cell": {"a": 4.0, "b": 11.46, "gamma": 90.0}}}, "values": {"surface_energy_J_per_m2": 0.48, "ionisation_energy_eV": 4.69, "electron_affinity_eV": 3.02, "ionisation_energy_hse06_eV": 4.86, "electron_affinity_hse06_eV": 2.78, "gap_at_face_eV": 1.66, "tensile_surface_stress_averaged_over_directions_N_per_m": 0.4, "outer_atoms_move_out_from_slab_middle_A": {"O": -0.18, "Sn": 1.09}}, "measured": ["Measured on SnO (P4/nmm): electron affinity 3.8 eV (printed film about 4 nm thick, UPS).", "Measured on SnO (P4/nmm): ionisation energy 4.65 eV (film, p-type, measured in air, photoelectron spectroscopy in air)."], "ground_state": {"method": "r²SCAN+rVV10", "program": "dft", "energy_above_hull_meV_per_atom": 130, "magnetic_order": "none"}, "notes_on_the_results": {"notes": ["Relaxing forms new Sn–O bonds of 2.07 Å in place of severed ones.", "It moves Sn atoms by up to 2.7 Å, so the values are of a face that has rearranged, and may no longer end as it was cut.", "Another cut of this face gives 0.47 J/m².", "The remaining notes are on the crystal's structure and ground state.", "Another structure of this formula, a measured one (COD 1100021) in space group P4/nmm, lies 91 meV per atom below the crystal."]}, "run_times": {"this_property": ["The learned potential PET-OMat, first guess at the structure, which DFT may not use (4 atoms): 11 s on 4 vCPUs (AMD EPYC).", "The learned potential PET-OMat, screening and relaxations of candidate slabs, 3 runs (at most 128 atoms): from 42 s (1 face) to 2.2 min (14 faces) on 16 vCPUs (Intel Xeon), summing to 3.9 min.", "r²SCAN+rVV10 relaxation in a fixed cell, 8 runs (cell with vacuum): from 11 s (20 atoms, 20 k-points, 2 steps) to 50 s (48 atoms, 8 k-points, 5 steps) on 16 vCPUs (AMD EPYC), summing to 5.0 min.", "r²SCAN+rVV10 single point, 9 runs: from 7 s (4 atoms, 175 k-points) to 43 s (32 atoms, 6 k-points, cell with vacuum) on 4 vCPUs (AMD EPYC), summing to 3.6 min.", "r²SCAN+rVV10 single point, 6 runs (cell with vacuum): from 17 s (28 atoms, 15 k-points) to 38 s (48 atoms, 10 k-points) on 16 vCPUs (AMD EPYC), summing to 2.5 min.", "r²SCAN+rVV10 single point with band energies, 4 runs (cell with vacuum): from 28 s (20 atoms, 35 k-points, bands at 44 k-points) to 59 s (48 atoms, 10 k-points, bands at 21 k-points) on 16 vCPUs (AMD EPYC), summing to 3.2 min.", "r²SCAN+rVV10 single point with band energies, 2 runs (4 atoms, bands at 1 k-point): 6 s (120 k-points) and 6 s (108 k-points) on 4 vCPUs (AMD EPYC).", "HSE06 single point with band energies (4 atoms, 120 k-points, bands at 5 k-points): 13 s on 16 vCPUs (AMD EPYC).", "HSE06 single point, 4 runs (cell with vacuum): from 44 s (16 atoms, 12 k-points) to 13 min (32 atoms, 6 k-points) on 16 vCPUs (AMD EPYC), summing to 25 min.", "Together these used 11 vCPU-hours.", "These runs were for 4 cuts of its faces together."]}}